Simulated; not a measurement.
{"formula": "K3Al2H9", "space_group": "P6_3/mmc", "property": "band gap", "method": {"name": "HSE06, without phonons or spin–orbit coupling, but for the values that name the coupling", "program": "dft", "known_error": "In our tests on crystals other than halides to which it gave 4 to 6 eV, HSE06 missed 14 measured band gaps by 0.4 eV on average, nearly always too narrow, and 28 edges of absorption by as much, either way."}, "notes": ["HSE06's band edges were sought on its k-mesh, at points where the ground state's bands lie at or near their edges, and where its own levels pointed to a narrower gap. So a place that symmetry doesn't fix is usually taken from those bands, and is only rough.", "Coordinates of k are in the reciprocal axes of the conventional cell."], "values": {"band_gap_eV": 4.13, "gap_type": "indirect", "valence_top_at": "M", "conduction_bottom_at": "near k = (0, 0, 0.28)", "least_direct_gap_eV": 4.44, "least_direct_gap_at": "near k = (0, 0, 0.22)", "band_gap_with_spin_orbit_eV": 4.13}, "structure": {"cell": {"a": 5.676, "c": 14.085}, "sites": [["K", "2b", 0, 0, 0.25], ["K", "4f", "1/3", "2/3", 0.0782], ["Al", "4f", "1/3", "2/3", 0.6586], ["H", "6h", 0.5316, 0.0632, 0.25], ["H", "12k", 0.1844, 0.3688, 0.601]], "relaxed_in": "r²SCAN", "starting_structure": "a calculated one from the Alexandria database"}, "ground_state": {"method": "r²SCAN", "program": "dft", "energy_above_hull_meV_per_atom": 0, "band_gap_eV": 3.59, "magnetic_order": "none"}, "notes_on_the_results": {"notes": ["Spin–orbit coupling doesn't change the gap in r²SCAN on this structure, and so is taken not to change HSE06's."]}, "run_times": {"this_property": ["HSE06 single point with band energies (28 atoms, 32 k-points, bands at 4 k-points): 20 s on 16 vCPUs (Intel Xeon).", "r²SCAN+SOC single point with band energies (28 atoms, 32 k-points, with a search for the band edges over many further k-points): 14 s on 16 vCPUs (Intel Xeon).", "Together these used 9.1 vCPU-minutes.", "Of these, the runs added for a study of the band edges with spin–orbit coupling (methods run: r²SCAN+SOC) used 3.7 vCPU-minutes.", "A calculation may also rest on runs that weren't added for it."]}}